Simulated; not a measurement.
{"formula": "YMgPt", "space_group": "Pnma", "property": "orbital make-up of the electronic states", "method": {"name": "r²SCAN, with Löwdin's projections of the states", "program": "our DFT code", "known_error": "In our tests on 61 crystals, our DFT code and VASP agreed within 0.05 eV on a centre and 1 point on a share nine times in ten, but another choice of orbitals often changes a share by 10 to 60% of itself, and typically moves a centre by 0.1 eV, or by 0.3 for an early metal's d and 0.7 for a metal's p."}, "notes": ["Our DFT code projects the states on free atoms' orbitals, made orthogonal by Löwdin's method, and our own script averages over energy, so counts and shares are approximate.", "A shell's centre is the mean energy of the middle 80% of its filled states, over all its element's atoms, and its marks are the means around their 10% and 90% points. Its count includes its share of the bonds, so a formally empty shell has one too.", "Energies are from the Fermi level, and states are counted down to −12 eV, or −17 for Y 4d. A shell may have gaps between its marks, so its centre is a mean and needn't be a level. Weight in a distant band can pull a mark far out, and the centre too.", "Densities of states are of both spins, and are converged to about 5%, except beside narrow peaks and in dips. Those at the Fermi level are averaged over about 0.1 eV, so beside a steep edge they take in its tail.", "The d shell of Y is wide enough to take in part of the neighbours' states, so its weight in the filled states and at the Fermi level can be too high.", "These states are calculated without spin–orbit coupling, which would split Pt 5d."], "caution": "Some of these results are doubtful; see the notes after them.", "values": {"filled_shells": {"Y 4d": {"electrons_per_atom": 2.2, "centre_eV": -2.53, "lower_mark_eV": -4.7, "upper_mark_eV": -0.3}, "Pt 5d": {"electrons_per_atom": 9.2, "centre_eV": -3.58, "lower_mark_eV": -4.2, "upper_mark_eV": -2.9}}, "states_at_the_fermi_level_per_eV_per_atom": 0.49, "mean_states_per_eV_per_atom_in_ranges_from_the_fermi_level": {"−1.5 to 0 eV": 0.4, "−0.3 to 0 eV": 0.55, "0 to 0.3 eV": 0.5, "0 to 1.5 eV": 0.63}, "shares_at_the_fermi_level_percent": {"Y 4d": 50, "Pt 5d": 9, "the rest": 41}, "states_at_the_fermi_level_per_eV_per_atom_of_its_element": {"Y 4d": 0.74, "Pt 5d": 0.13}}, "structure": {"cell": {"a": 7.083, "b": 4.201, "c": 8.555}, "sites": [["Y", "4c", 0.04, 0.25, 0.1761], ["Mg", "4c", 0.134, 0.25, 0.5597], ["Pt", "4c", 0.2487, 0.25, 0.8742]], "relaxed_in": "r²SCAN", "starting_structure": "a calculated one from the Alexandria database"}, "ground_state": {"method": "r²SCAN", "program": "our DFT code", "energy_above_hull_meV_per_atom": 0, "magnetic_order": "none"}, "notes_on_the_results": {"notes": ["Within 1.5 eV of the Fermi level the density of states, per eV and atom and averaged over about 0.1 eV, is highest (1.14) at +0.70 eV. It stays above half of that from +0.33 to +0.97 eV. Within 1.5 eV of the Fermi level it is lowest (0.27) at −1.10 eV.", "The rest of the states lies in shells that aren't named, such as most elements' outer s, or in no orbital, as between the atoms. At the Fermi level it is so large that the named shells are a poor description. Most metals' empty p shells aren't projected on, so their neighbours' counts and shares take in part of that weight."]}, "run_times": {"this_property": ["Our DFT code, r²SCAN single point with density of states (12 atoms, 180 k-points, 1,280-point k-mesh for the density of states): 44 s on 16 vCPUs (AMD EPYC)."]}}